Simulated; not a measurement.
{"formula": "Zr5AuZn4", "space_group": "P4/mmm", "property": "plasma frequency and Fermi velocity", "method": {"name": "r²SCAN", "program": "The DFT code and BoltzTraP2 26.3.1", "known_error": "In our tests on 28 metals, its plasma frequencies missed the measured ones by 13% in the median and were mostly too high, most of all in the magnets Fe and FeSn, at 1.7 and 2.6 times the measured."}, "notes": ["BoltzTraP2 interpolated the bands from 304 irreducible k-points. The sums over the Fermi surface are at 300 K, without spin–orbit coupling. The plasma frequency is Drude's, unscreened. All electrons are taken to have one mean free path λ, which isn't calculated. Correlations that make electrons heavier are left out."], "structure": {"cell": {"a": 3.311, "c": 17.016}, "sites": [["Zr", "1a", 0, 0, 0], ["Zr", "2g", 0, 0, 0.196], ["Zr", "2g", 0, 0, 0.393], ["Au", "1d", 0.5, 0.5, 0.5], ["Zn", "2h", 0.5, 0.5, 0.0981], ["Zn", "2h", 0.5, 0.5, 0.2946]], "relaxed_in": "r²SCAN", "starting_structure": "a calculated one from the Alexandria database"}, "values": {"plasma_frequency_eV": 2.43, "rms_fermi_velocity_1e5_m_per_s": 3.44, "resistivity_times_mean_free_path_1e-16_ohm_m2": 30.4, "lowest_plasma_frequency_eV": 1.47, "highest_plasma_frequency_eV": 2.79, "resistivity_times_mean_free_path_along_best_axis_1e-16_ohm_m2": 23.6, "resistivity_times_mean_free_path_along_worst_axis_1e-16_ohm_m2": 70.9}, "ground_state": {"method": "r²SCAN", "program": "dft", "energy_above_hull_meV_per_atom": 28, "magnetic_order": "none"}, "notes_on_the_results": {"notes": ["The plasma frequency is 2.79 eV in the ab plane and 1.47 along c, with a root mean square of 2.43. On their own k-mesh, these sums have 0.36 states per eV and atom at the Fermi level.", "The resistivity times λ is 23.6 × 10⁻¹⁶ Ω m² in the ab plane and 70.9 along c, with a harmonic mean of 30.4."]}, "run_times": {"this_property": ["r²SCAN single point with band energies (10 atoms, 288 k-points, bands at 56 k-points): 16 s on 4 vCPUs (AMD EPYC).", "r²SCAN single point with band energies, 4 runs (10 atoms, 288 k-points): from 9 s (bands at 128 k-points) to 21 s (bands at 320 k-points) on 16 vCPUs (AMD EPYC), summing to 60 s.", "BoltzTraP2, band interpolation and Boltzmann transport, 3 runs (10 atoms, 8 bands): from 3 s (56 irreducible k-points) to 4 s (304 irreducible k-points) on 4 vCPUs (Intel Xeon), summing to 10 s.", "Together these used 18 vCPU-minutes."]}}